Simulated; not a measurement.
{"what": "the O 1s XPS line, atom by atom", "series": ["the O 1s line in this stack, by the atom's bonds and depth, with typical atoms of the commonest and the most unlike bondings", "the core lines of SiO₂ on Si(001) (model 3) and of stacks of the same bonding, by the stack's biaxial strain", "the core lines of SiO₂ on Si(001) (model 3) and of stacks of the same bonding, by the channel's share of Ge"], "stack": "SiO₂ on Si(001) (model 3)", "model": "The clean cell has 208 atoms and is 10.9 × 10.9 Å in the plane. It repeats 18 Å of Si and 12 Å of amorphous SiO₂, with no vacuum. In the plane the Si has r²SCAN's lattice constant (a = 5.444 Å). The film is one small, fully bonded network of about 2.2 g/cm³, which stands in for the glass. The channel's atoms with one, two and three bonds to O number 2, 5 and 2 at interface 1, and 2, 5 and 0 at interface 2. The cell is one of 48 networks that were annealed by switching bonds under a model of springs, with six H atoms on chosen sorts of site. The learned potential PET-MAD relaxed the lowest, and r²SCAN chose among eight for a low energy, a clean gap, a small field in the channel and a usual density. The cell was aged until 47 anneals and pushes with PET-MAD proposed nothing that r²SCAN put 0.01 eV lower. r²SCAN then relaxed its atoms and its period. A real interface has many local structures, and this is only one. The disorder of so small a cell leaves a built-in field of about 0.5 V/nm in the film, in HSE06, which shifts its levels with depth.", "method": "XPS binding energies by ΔSCF in VASP 6.6.1, with plane waves to 420 eV and PAW potentials, in the screened hybrid HSE06, the meta-GGA r²SCAN and the GGA PBEsol, each self-consistent. A binding energy is the total energy with one core electron taken from one atom, less the ground state's, with the atoms held. The valence electrons relax about the hole. The hole is spherical and has no spin, and the other core electrons are frozen, so there are no multiplets, spin–orbit splittings, satellites or widths. The structures were relaxed beforehand in our DFT code's HSE06. The runs have the one k-point (¼, ¼, ¼). The electron leaves the cell, and the hole's periodic images are removed by this study's own solution of Komsa and Pasquarello's model, with the layers' calculated optical permittivities. That leaves a lone hole at its nearest interface, with the thick layer on each side going on for ever, and with any layer of under 8.5 Å between them as it is. No layer has free carriers. The PAW files are H, O and Si_GW. VASP's warning from BRMIX comes once, as a charged cell's run starts from neutral atoms' densities, and is harmless there. Where mixing didn't settle, a run went on by direct minimisation, and any error from FEXCP is that first try's.", "known_errors": "Against measurements, this study's HSE06 values (r²SCAN's at metals) were off on average by 0.32 eV (28.4%) in 55 shifts of atoms at interfaces or defects (with the right sign in 50 of the 51 of 0.3 eV or more), 0.33 eV (12.1%) in 16 shifts between layers (with the right sign in 16 of the 16 of 0.3 eV or more) and 0.42 eV (42% of a typical shift of 1 eV) in 38 lines counted from another element's or from a metal's Fermi level. Our marks are 25% with nine right signs in ten for each of the first two groups, and 0.5 eV for the third. By those, the first misses. Without GeO₂'s values, whose miss led us to change Ge's PAW file, the first group was 0.29 eV (26.6%) off, and the first misses. 49 more measured values have no calculated one. A measured peak's assignment to a bonding is itself often inferred, and some were measured on another shell, as Ga's and Ge's 3d. Of the shifts in the first two groups, O's 12 were 0.50 eV (32.1%) off. As a test of the frozen core, HSE06's shifts between gas molecules were set against all-electron ΔSCF in PySCF: O 1s was, on average over 15 shifts, 0.02 eV (1%) off. In r²SCAN, a cell of twice the area moved six shifts in three clean stacks by up to 0.04 eV (4% of a shift of 1 eV), and a 4 × 4 mesh of k-points by up to 0.01. A shift between two layers includes this model's interface dipole. Its error can only be judged from the band offsets, which have the functional's own error too. In our DFT code's HSE06 its barrier for holes from Si into amorphous SiO₂, as a mean over its interfaces, is 0.69 eV (15%) under the median of 4 laboratories' measurements.", "conventions": "A shift is positive where the binding energy is higher, and counts from a layer's mean line in the clean stack: O 1s from that of the amorphous SiO₂. A mean line is that of the layer's regular inner atoms, with their mean initial state and the mean screening of up to three of them. A shift's initial-state part is that of the core's Kohn–Sham level in the ground state, and its final-state part is the rest, which comes from how the hole is screened. Each binding energy is calculated as a difference from the same line in a gas, and put on an absolute scale by the measured O 1s at 539.9 eV in H₂O (as given in Huang, J. Chem. Theory Comput., 20, 7990, 2024). A shift uses no measured value. The valence edge of Si is its bulk's, at the layer's middle in the clean stack, in each functional's own bands, and a crystal's includes spin–orbit coupling. Its distance from this cell's last filled level is our DFT code's, with r²SCAN's for PBEsol. A measurement from the Fermi level is higher by that level's height over the edge. An IAO charge is an atom's charge in our DFT code's intrinsic atomic orbitals, in HSE06, without the hole. Atoms keep their numbers in the clean stack. A depth counts from the plane that divides two layers, which an interface's own atoms can lie on either side of. Both interfaces are Si(001) under SiO₂.", "mean_lines": [{"line": "O 1s", "layer": "amorphous SiO₂", "inner_atoms": 27, "of_which_a_hole_counts_in_the_mean": 3, "shift_eV": "the zero", "O 1s binding energy from the valence edge of Si, eV": {"HSE06": 532.31, "r²SCAN": 532.62, "PBEsol": 532.79}, "standard_deviation_of_their_initial_state_shifts_in_PBEsol_eV": 0.16, "slope_of_the_layer's_initial_state_shifts_along_z_in_PBEsol_eV_per_nm": 0.71, "part of the line that is screening by the other layers, in the continuum model, eV": -0.23}], "atoms_with_a_hole": [{"atom": "O208", "place": "0.4 Å into the Si from interface 1", "bonds_angstrom": {"Si99": 1.638, "Si98": 1.648}, "bond_angles_degrees": [141], "iao_charge": -0.88, "O 1s shift, eV": {"HSE06": -1.39, "r²SCAN": -1.37, "PBEsol": -1.35}, "parts_of_PBEsol's_shift_eV": {"initial_state": 0.02, "final_state": -1.37}}, {"atom": "O114", "place": "5.3 Å into the amorphous SiO₂ from interface 1", "bonds_angstrom": {"H115": 0.96, "Si124": 1.61}, "bond_angles_degrees": [121], "iao_charge": -0.86, "O 1s shift, eV": {"HSE06": -0.19, "r²SCAN": -0.19, "PBEsol": -0.25}, "parts_of_PBEsol's_shift_eV": {"initial_state": -0.6, "final_state": 0.35}}, {"atom": "O147", "place": "5.7 Å into the amorphous SiO₂ from interface 1", "bonds_angstrom": {"Si126": 1.609, "Si121": 1.613}, "bond_angles_degrees": [144], "iao_charge": -0.93, "O 1s shift, eV": {"HSE06": -0.01, "r²SCAN": -0.01, "PBEsol": -0.01}, "parts_of_PBEsol's_shift_eV": {"initial_state": -0.06, "final_state": 0.05}}, {"atom": "O180", "place": "5.3 Å into the amorphous SiO₂ from interface 2", "bonds_angstrom": {"Si119": 1.607, "Si132": 1.618}, "bond_angles_degrees": [136], "iao_charge": -0.92, "O 1s shift, eV": {"HSE06": -0.04, "r²SCAN": -0.05, "PBEsol": -0.04}, "parts_of_PBEsol's_shift_eV": {"initial_state": -0.04, "final_state": 0.0}}, {"atom": "O164", "place": "4.7 Å into the amorphous SiO₂ from interface 2", "bonds_angstrom": {"Si119": 1.607, "Si130": 1.618}, "bond_angles_degrees": [157], "iao_charge": -0.92, "O 1s shift, eV": {"HSE06": 0.14, "r²SCAN": 0.15, "PBEsol": 0.13}, "parts_of_PBEsol's_shift_eV": {"initial_state": 0.19, "final_state": -0.06}}], "agreement_of_the_functionals_on_those_shifts": {"margin": 0.1, "all methods": {"on_each_atom's_sign": {"agree": 3, "disagree": 0, "too_close_to_tell": 2}, "on_each_pair's_order": {"agree": 9, "disagree": 0, "too_close_to_tell": 1}}, "r²SCAN against HSE06": {"on_each_atom's_sign": {"agree": 3, "disagree": 0, "too_close_to_tell": 2}, "on_each_pair's_order": {"agree": 9, "disagree": 0, "too_close_to_tell": 1}, "mean_difference": 0.004, "mean_absolute_difference_as_percent_of_the_mean_size": 2.3, "mean_absolute_difference_in_changes_between_atoms_as_percent_of_their_mean_size": 2.2}, "PBEsol against HSE06": {"on_each_atom's_sign": {"agree": 3, "disagree": 0, "too_close_to_tell": 2}, "on_each_pair's_order": {"agree": 9, "disagree": 0, "too_close_to_tell": 1}, "mean_difference": -0.006, "mean_absolute_difference_as_percent_of_the_mean_size": 6.2, "mean_absolute_difference_in_changes_between_atoms_as_percent_of_their_mean_size": 6.5}}, "PBEsol's initial-state shifts of all the O atoms, with no hole": [{"layer": "amorphous SiO₂", "bonded_to": "one H and one Si", "atoms": 1, "mean_eV": -0.6}, {"layer": "amorphous SiO₂", "bonded_to": "two Si", "atoms": 68, "mean_eV": 0.04, "range_eV": [-0.26, 0.37]}], "median minutes for one hole on 32 CPUs, with each functional starting from the last one's orbitals": {"PBEsol": 2.1, "r²SCAN": 3.2, "HSE06": 10.6}, "run_times": ["single points of the ground state in VASP, in PBEsol, then r²SCAN, then HSE06 (208 atoms): 1,495 s on 32 vCPUs (AMD EPYC).", "single points with a core hole in VASP, in PBEsol, then r²SCAN, then HSE06, 5 runs (208 atoms): 867 to 1,087 s each on 32 vCPUs (AMD EPYC, Intel Xeon)."]}